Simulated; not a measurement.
{"formula": "AuTaS3", "space_group": "Pnma", "property": "electric field gradients and quadrupole couplings", "method": {"name": "r²SCAN", "program": "dft", "known_error": "These runs use's own PAW data, which differ from the ground state's."}, "notes": ["The gradients are for atoms at rest. Vzz is the tensor's principal value of largest size. A coupling is the size of eQVzz/h, for the isotope's tabulated quadrupole moment Q (Stone, IAEA, INDC(NDS)-0833, 2021). A site's number counts its element's sites in the structure's order.", "Spin–orbit coupling is left out, which can move the gradients at and beside Au and Ta. In our tests it moved some heavy elements' by next to nothing, and Bi's in Bi₂Se₃ by over half."], "caution": "The crystal's structure or ground state is in some doubt; see the notes after the results.", "structure": {"cell": {"a": 10.029, "b": 3.566, "c": 12.223}, "sites": [["Au", "4c", 0.2481, 0.25, 0.2211], ["Ta", "4c", 0.3876, 0.25, 0.8759], ["S", "4c", 0.2705, 0.25, 0.4222], ["S", "4c", 0.4329, 0.25, 0.0943], ["S", "4c", 0.4266, 0.25, 0.6914]], "relaxed_in": "r²SCAN", "starting_structure": "a calculated one from the Open Quantum Materials Database"}, "values": {"sites": {"Au": {"Vzz_1e21_V_per_m2": -15.7, "asymmetry": 0.37, "Vzz_axis": "towards a neighbouring S", "isotope": "197Au", "quadrupole_coupling_size_MHz": 208, "highest_NQR_line_MHz": 106}, "Ta": {"Vzz_1e21_V_per_m2": -21.0, "asymmetry": 0.27, "isotope": "181Ta", "quadrupole_coupling_size_MHz": 1610, "highest_NQR_line_MHz": 342}, "S1": {"Vzz_1e21_V_per_m2": 5.08, "asymmetry": 0.16, "isotope": "33S", "quadrupole_coupling_size_MHz": 8.52, "highest_NQR_line_MHz": 4.28}, "S2": {"Vzz_1e21_V_per_m2": 3.33, "asymmetry": 0.66, "isotope": "33S", "quadrupole_coupling_size_MHz": 5.59, "highest_NQR_line_MHz": 2.99}, "S3": {"Vzz_1e21_V_per_m2": -8.66, "asymmetry": 0.21, "isotope": "33S", "quadrupole_coupling_size_MHz": 14.5, "highest_NQR_line_MHz": 7.32}}}, "ground_state": {"method": "r²SCAN", "program": "dft", "energy_above_hull_meV_per_atom": 84, "magnetic_order": "none"}, "notes_on_the_results": {"notes": ["By Löwdin's projections in the DFT code, Au's d orbitals hold 9.62 electrons, and dxy + dx²−y² − (dxz + dyz)/2 − dz² is −0.02, with z along the axis of Vzz. These counts move charge from anions to cations, so they compare only between sites with like neighbours, and to about 0.03 electron. A positive imbalance makes Vzz more positive, but uneven p orbitals, which aren't counted, often outweigh it.", "The gradient at Au is less sure than the known error says. Those of linear gold(I) were 11 to 38% too small, and those of square-planar gold(III) up to 1.9 mm/s off, most of all where the measured one is near zero.", "The remaining notes are on the crystal's structure and ground state.", "Another structure of this formula, one built by analogy with a form of AgTaS₃, in space group Cmcm, lies 42 meV per atom below the crystal.", "In r²SCAN, a gap as narrow as this crystal's is often half the real one, or less."]}, "run_times": {"this_property": ["r²SCAN single point with electric field gradients (20 atoms, 108 k-points): 32 s on 4 vCPUs (Intel Xeon).", "r²SCAN single point (20 atoms, 108 k-points): 22 s on 16 vCPUs (Intel Xeon).", "Together these used 8.0 vCPU-minutes."]}}